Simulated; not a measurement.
{"series": "The ions of IrO(OH)ₙ, in the gas", "what_changes": "the number of OH ligands, n", "about": "These values are gathered from the members' own records, and the series may have further members that aren't given here. A pair of members is compared in the methods that have both. The methods disagree on it if two put it in opposite orders, each by more than any stated margin, and it's otherwise too close to tell if one is within that margin. Signs are counted likewise. A percentage is null where the mean size is within the margin. Agreement between methods doesn't show that they're right.", "quantities": [{"quantity": "the vertical ionisation energy, in eV", "methods_and_checks": ["Single points in PySCF, in a triple-zeta basis with diffuse functions (quadruple zeta for CCSD(T)), on ωB97X-D3(BJ) structures, with a shared spin–orbit shift and, unless the value is vertical, zero-point energy. A member may never have been made. The check that follows covers only the members that are marked as within it. On 24 measured vertical ionisation energies of transition metals' compounds (d⁰ and d¹⁰ halides and oxides, metallocenes and two carbonyls), ωB97M-V is off by a mean of 0.22 eV (2.3%), which passes the limit of 5% that was set beforehand, as do its trends."], "members": [{"member": "IrO", "note": "The methods disagree on the spin of IrO: the doublet is lower in r²SCAN-D4, by up to 0.04 eV. The relaxed IrO is taken as the quartet in every method.", "ωB97M-V": 9.37, "PBE0-D3(BJ)": 9.28, "r²SCAN-D4": 9.15, "B2GP-PLYP-D3(BJ)": 9.45, "CCSD(T)": 9.28}, {"member": "IrO(OH)", "note": "In the reference determinant of B2GP-PLYP-D3(BJ), IrO(OH)⁺ at the neutral's structure is a mixture of spins (⟨S²⟩ is 0.98, against 0.75 for a pure doublet), which makes B2GP-PLYP-D3(BJ) less sure.", "ωB97M-V": 9.71, "PBE0-D3(BJ)": 9.66, "r²SCAN-D4": 9.66, "B2GP-PLYP-D3(BJ)": 9.95, "CCSD(T)": 9.72}, {"member": "IrO(OH)2", "ωB97M-V": 9.65, "PBE0-D3(BJ)": 9.6, "r²SCAN-D4": 9.37, "B2GP-PLYP-D3(BJ)": 9.18, "CCSD(T)": 9.3}], "agreement": {"margin": 0.05, "all methods": {"on_each_member's_sign": {"agree": 3, "disagree": 0}, "on_each_pair's_order": {"agree": 2, "disagree": 1}}, "PBE0-D3(BJ) against ωB97M-V": {"on_each_member's_sign": {"agree": 3, "disagree": 0}, "on_each_pair's_order": {"agree": 3, "disagree": 0}, "mean_difference": -0.0633, "mean_absolute_difference_as_percent_of_the_mean_size": 0.7, "mean_absolute_difference_in_changes_between_members_as_percent_of_their_mean_size": 11.8}, "r²SCAN-D4 against ωB97M-V": {"on_each_member's_sign": {"agree": 3, "disagree": 0}, "on_each_pair's_order": {"agree": 3, "disagree": 0}, "mean_difference": -0.183, "mean_absolute_difference_as_percent_of_the_mean_size": 1.9, "mean_absolute_difference_in_changes_between_members_as_percent_of_their_mean_size": 67.6}, "B2GP-PLYP-D3(BJ) against ωB97M-V": {"on_each_member's_sign": {"agree": 3, "disagree": 0}, "on_each_pair's_order": {"agree": 2, "disagree": 1}, "mean_difference": -0.05, "mean_absolute_difference_as_percent_of_the_mean_size": 2.7, "mean_absolute_difference_in_changes_between_members_as_percent_of_their_mean_size": 208.8}, "CCSD(T) against ωB97M-V": {"on_each_member's_sign": {"agree": 3, "disagree": 0}, "on_each_pair's_order": {"agree": 2, "disagree": 0, "too_close_to_tell": 1}, "mean_difference": -0.143, "mean_absolute_difference_as_percent_of_the_mean_size": 1.6, "mean_absolute_difference_in_changes_between_members_as_percent_of_their_mean_size": 105.9}}}, {"quantity": "the adiabatic ionisation energy, in eV", "methods_and_checks": ["Single points in PySCF, in a triple-zeta basis with diffuse functions (quadruple zeta for CCSD(T)), on ωB97X-D3(BJ) structures, with a shared spin–orbit shift and, unless the value is vertical, zero-point energy. A member may never have been made. Each ion has the lowest form that any start reached. Other isomers weren't searched for, and may lie lower. The check that follows covers only the members that are marked as within it. On 23 measured adiabatic ionisation energies of transition metals' compounds (small oxides, carbonyls, Cp compounds and three monofluorides), ωB97M-V is off by a mean of 0.22 eV (2.9%), which passes the limit of 5% that was set beforehand, as do its trends."], "members": [{"member": "IrO", "note": "The methods disagree on the spin of IrO: the doublet is lower in r²SCAN-D4, by up to 0.04 eV. The relaxed IrO is taken as the quartet in every method.", "ωB97M-V": 9.36, "PBE0-D3(BJ)": 9.28, "r²SCAN-D4": 9.14, "B2GP-PLYP-D3(BJ)": 9.46, "CCSD(T)": 9.27}, {"member": "IrO(OH)", "ωB97M-V": 9.67, "PBE0-D3(BJ)": 9.62, "r²SCAN-D4": 9.66, "B2GP-PLYP-D3(BJ)": 9.68, "CCSD(T)": 9.75}, {"member": "IrO(OH)2", "ωB97M-V": 9.33, "PBE0-D3(BJ)": 9.29, "r²SCAN-D4": 9.14, "B2GP-PLYP-D3(BJ)": 9.05, "CCSD(T)": 9.17}], "agreement": {"margin": 0.05, "all methods": {"on_each_member's_sign": {"agree": 3, "disagree": 0}, "on_each_pair's_order": {"agree": 2, "disagree": 0, "too_close_to_tell": 1}}, "PBE0-D3(BJ) against ωB97M-V": {"on_each_member's_sign": {"agree": 3, "disagree": 0}, "on_each_pair's_order": {"agree": 2, "disagree": 0, "too_close_to_tell": 1}, "mean_difference": -0.0567, "mean_absolute_difference_as_percent_of_the_mean_size": 0.6, "mean_absolute_difference_in_changes_between_members_as_percent_of_their_mean_size": 11.8}, "r²SCAN-D4 against ωB97M-V": {"on_each_member's_sign": {"agree": 3, "disagree": 0}, "on_each_pair's_order": {"agree": 2, "disagree": 0, "too_close_to_tell": 1}, "mean_difference": -0.14, "mean_absolute_difference_as_percent_of_the_mean_size": 1.5, "mean_absolute_difference_in_changes_between_members_as_percent_of_their_mean_size": 61.8}, "B2GP-PLYP-D3(BJ) against ωB97M-V": {"on_each_member's_sign": {"agree": 3, "disagree": 0}, "on_each_pair's_order": {"agree": 2, "disagree": 0, "too_close_to_tell": 1}, "mean_difference": -0.0567, "mean_absolute_difference_as_percent_of_the_mean_size": 1.4, "mean_absolute_difference_in_changes_between_members_as_percent_of_their_mean_size": 111.8}, "CCSD(T) against ωB97M-V": {"on_each_member's_sign": {"agree": 3, "disagree": 0}, "on_each_pair's_order": {"agree": 2, "disagree": 0, "too_close_to_tell": 1}, "mean_difference": -0.0567, "mean_absolute_difference_as_percent_of_the_mean_size": 1.2, "mean_absolute_difference_in_changes_between_members_as_percent_of_their_mean_size": 70.6}}}, {"quantity": "the adiabatic electron affinity, in eV", "methods_and_checks": ["Single points in PySCF, in a triple-zeta basis with diffuse functions (quadruple zeta for CCSD(T)), on ωB97X-D3(BJ) structures, with a shared spin–orbit shift and, unless the value is vertical, zero-point energy. A member may never have been made. Each ion has the lowest form that any start reached. Other isomers weren't searched for, and may lie lower. The check that follows covers only the members that are marked as within it. On 36 measured adiabatic electron affinities of transition metals' compounds (mostly oxides and carbonyls, with only two halides), ωB97M-V is off by a mean of 0.20 eV (9.8%), which passes the limit of 12% that was set beforehand, as do its trends."], "members": [{"member": "IrO", "note": "The methods disagree on the spin of IrO: the doublet is lower in r²SCAN-D4, by up to 0.04 eV. The relaxed IrO is taken as the quartet in every method. The spin–orbit shift, which is only rough for a transition metal's ions, is 0.25 eV for this value.", "ωB97M-V": 1.89, "PBE0-D3(BJ)": 1.97, "r²SCAN-D4": 2.22, "B2GP-PLYP-D3(BJ)": 2.02, "CCSD(T)": 2.19}, {"member": "IrO(OH)", "ωB97M-V": 1.96, "PBE0-D3(BJ)": 1.95, "r²SCAN-D4": 1.89, "B2GP-PLYP-D3(BJ)": 1.8, "CCSD(T)": 1.88}, {"member": "IrO(OH)2", "note": "The triplet of IrO(OH)2⁻ lies too close to its singlet to be sure of its spin.", "ωB97M-V": 1.85, "PBE0-D3(BJ)": 1.61, "r²SCAN-D4": 1.52, "B2GP-PLYP-D3(BJ)": 1.72, "CCSD(T)": 1.92}], "agreement": {"margin": 0.05, "all methods": {"on_each_member's_sign": {"agree": 3, "disagree": 0}, "on_each_pair's_order": {"agree": 0, "disagree": 1, "too_close_to_tell": 2}}, "PBE0-D3(BJ) against ωB97M-V": {"on_each_member's_sign": {"agree": 3, "disagree": 0}, "on_each_pair's_order": {"agree": 1, "disagree": 0, "too_close_to_tell": 2}, "mean_difference": -0.0567, "mean_absolute_difference_as_percent_of_the_mean_size": 5.8, "mean_absolute_difference_in_changes_between_members_as_percent_of_their_mean_size": 290.9}, "r²SCAN-D4 against ωB97M-V": {"on_each_member's_sign": {"agree": 3, "disagree": 0}, "on_each_pair's_order": {"agree": 1, "disagree": 1, "too_close_to_tell": 1}, "mean_difference": -0.0233, "mean_absolute_difference_as_percent_of_the_mean_size": 12.8, "mean_absolute_difference_in_changes_between_members_as_percent_of_their_mean_size": 600.0}, "B2GP-PLYP-D3(BJ) against ωB97M-V": {"on_each_member's_sign": {"agree": 3, "disagree": 0}, "on_each_pair's_order": {"agree": 1, "disagree": 1, "too_close_to_tell": 1}, "mean_difference": -0.0533, "mean_absolute_difference_as_percent_of_the_mean_size": 7.4, "mean_absolute_difference_in_changes_between_members_as_percent_of_their_mean_size": 263.6}, "CCSD(T) against ωB97M-V": {"on_each_member's_sign": {"agree": 3, "disagree": 0}, "on_each_pair's_order": {"agree": 0, "disagree": 1, "too_close_to_tell": 2}, "mean_difference": 0.0967, "mean_absolute_difference_as_percent_of_the_mean_size": 7.9, "mean_absolute_difference_in_changes_between_members_as_percent_of_their_mean_size": 345.5}}}, {"quantity": "the peak of the total cross section for ionisation by electrons, in Å²", "methods_and_checks": ["The binary-encounter-Bethe (BEB) model, on PySCF's Hartree–Fock orbitals with its threshold moved to DFT's ionisation energy, or on G₀W₀'s levels from ωB97X-D3(BJ). Both have core potentials beyond Ne. On 1 measured peak cross section of a transition metal's compound, BEB on Hartree–Fock's levels is off by 0.30 Å² (2.0%), but that is too few to judge."], "members": [{"member": "IrO", "note": "The methods disagree on the spin of IrO: the doublet is lower in r²SCAN-D4, by up to 0.04 eV. The relaxed IrO is taken as the quartet in every method.", "BEB on Hartree–Fock's levels": 7.46, "BEB on G₀W₀'s levels": 8.83}, {"member": "IrO(OH)", "BEB on Hartree–Fock's levels": 7.93, "BEB on G₀W₀'s levels": 9.54}, {"member": "IrO(OH)2", "BEB on Hartree–Fock's levels": 9.44, "BEB on G₀W₀'s levels": 11.5}], "agreement": {"BEB on G₀W₀'s levels against BEB on Hartree–Fock's levels": {"on_each_member's_sign": {"agree": 3, "disagree": 0}, "on_each_pair's_order": {"agree": 3, "disagree": 0}, "mean_difference": 1.68, "mean_absolute_difference_as_percent_of_the_mean_size": 20.3, "mean_absolute_difference_in_changes_between_members_as_percent_of_their_mean_size": 34.8}}}, {"quantity": "the mean static electronic polarisability, in Å³", "methods_and_checks": ["ωB97M-V without its VV10 term, in PySCF, with all electrons in x2c-TZVPPall and diffuse functions. The polarisability is the electronic part alone, from the dipole in small static fields. The check that follows covers only the members that are marked as within it. On 16 measured polarisabilities (of hydrides, halides, three metallocenes and OsO4), ωB97M-V is off by a mean of 0.31 Å³ (3.6%), which passes the limit of 6% that was set beforehand, as do its trends."], "members": [{"member": "IrO", "note": "The methods disagree on the spin of IrO: the doublet is lower in r²SCAN-D4, by up to 0.04 eV. The relaxed IrO is taken as the quartet in every method.", "ωB97M-V": 6.28}, {"member": "IrO(OH)", "ωB97M-V": 6.74}, {"member": "IrO(OH)2", "ωB97M-V": 7.41}]}]}